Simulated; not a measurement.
{"formula": "Ca13Rh2", "space_group": "P-1", "property": "surface energy and work function", "of": {"face": "(1 3 2)", "termination": "Ca13Rh2, with Ca13Rh2 at 2.81 Å beneath it as cut"}, "method": {"name": "r²SCAN on a slab", "program": "dft", "known_error": "In our r²SCAN tests, work functions were 0.2 eV too low on average and up to 0.7 (37 faces of 16 crystals), and five elements' mean surface energies within 21% of measurement; compounds' are untested."}, "notes": ["The surface stress is rough: in our test on one face of a metal, it went from 0.8 to 1.9 N/m with the mesh and the thickness.", "The cut breaks 23.1 Ca–Ca (3.89 to 4.03 Å) and 2.0 Ca–Rh (2.75 to 2.76 Å) bonds per nm², for the two new faces together.", "The slab is bare and stoichiometric. A learned potential (PET-OMat) chose its cut and starting positions, from which r²SCAN relaxed it. A reconstruction may have been missed, and no other thickness was tried."], "structure": {"cell": {"a": 6.852, "b": 8.876, "c": 10.484, "alpha": 65.03, "beta": 83.72, "gamma": 82.32}, "sites": [["Ca", "1a", 0, 0, 0], ["Ca", "2i", 0.0814, 0.8505, 0.6933], ["Ca", "2i", 0.147, 0.6958, 0.3833], ["Ca", "2i", 0.2305, 0.5403, 0.0763], ["Ca", "2i", 0.3052, 0.3799, 0.7685], ["Ca", "2i", 0.38, 0.2285, 0.4659], ["Ca", "2i", 0.4645, 0.0734, 0.1559], ["Rh", "2i", 0.1935, 0.1147, 0.7309]], "relaxed_in": "r²SCAN", "starting_structure": "a calculated one from the Alexandria database", "slab": {"atoms": 60, "thickness_A": 11.2, "surface_cell": {"a": 12.51, "b": 16.32, "gamma": 85.8}}}, "values": {"surface_energy_J_per_m2": 0.54, "work_function_eV": 2.88, "tensile_surface_stress_averaged_over_directions_N_per_m": 0.3, "outer_atoms_move_out_from_slab_middle_A": {"Ca": {"least": -0.17, "greatest": 0.1}, "Rh": -0.22}}, "ground_state": {"method": "r²SCAN", "program": "dft", "energy_above_hull_meV_per_atom": 6, "magnetic_order": "none"}, "notes_on_the_results": {"notes": ["Another cut of this face gives 0.61 J/m²."]}, "run_times": {"this_property": ["The learned potential PET-OMat, first guess at the structure, which DFT may not use (15 atoms): 9 s on 4 vCPUs (AMD EPYC).", "The learned potential PET-OMat, screening and relaxations of candidate slabs, 4 runs (at most 112 atoms): from 32 s (1 face) to 6.2 min (20 faces) on 16 vCPUs, summing to 8.0 min.", "r²SCAN relaxation in a fixed cell, 5 runs (cell with vacuum, 4 steps): from 67 s (30 atoms, 16 k-points) to 2.8 min (60 atoms, 10 k-points) on 16 vCPUs (AMD EPYC), summing to 9.9 min.", "r²SCAN single point, 8 runs: from 53 s (15 atoms, 432 k-points) to 3.1 min (60 atoms, 20 k-points, cell with vacuum) on 16 vCPUs, summing to 15 min.", "Together these used 8.7 vCPU-hours.", "These runs were for 5 cuts of its faces together."]}}